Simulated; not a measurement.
{"formula": "GeO2", "space_group": "P4_2/mnm", "property": "relaxed structure and ground state", "method": {"name": "optB86b-vdW", "program": "VASP 6.6.1", "in_general": "The crystal is relaxed with density functional theory in VASP, a plane-wave PAW code, using optB86b-vdW, a nonlocal van der Waals functional, with spin. DFT starts from a learned potential's guess (PET-MAD or PET-OMat) where that lies near the starting structure, and from the starting structure too where the guess goes far. A few collinear magnetic orders are tried wherever a moment survives, and the relaxation keeps the starting symmetry unless such an order lowers it. All this is at 0 K, for perfectly ordered crystals, without zero-point energy, spin–orbit coupling or a Hubbard U. VASP gives the energies, forces and stresses, and our own optimiser moves the atoms and the cell, with the stress corrected for the finite cutoff."}, "structure": {"cell": {"a": 4.444, "c": 2.896}, "sites": [["Ge", "2a", 0, 0, 0], ["O", "4f", 0.3063, 0.3063, 0]], "relaxed_in": "optB86b-vdW", "starting_structure": "a measured one from the Crystallography Open Database", "before_relaxation": {"space_group": "P4_2/mnm", "cell": {"a": 4.397, "c": 2.863}, "sites": [["Ge", "2a", 0, 0, 0], ["O", "4f", 0.3063, 0.3063, 0]]}}, "values": {"volume_Å3_per_atom": 9.53, "density_g_per_cm3": 6.08, "formation_energy_eV_per_atom": -1.795, "band_gap_eV": 1.49, "least_direct_gap_eV": 1.49, "magnetic_order": "none"}, "measured": ["Measured at an unlisted temperature: a = 4.397 Å and c = 2.863 Å (Haines et al., Physics and Chemistry of Minerals, 2000; COD 9006849). The relaxed volume is 3.3% larger. In the measured cell, the relaxed fractional coordinates put every atom within 0.01 Å of its measured place."], "notes_on_the_results": {"notes": ["Relaxed GeO₂: space group P4_2/mnm, 6 atoms in the primitive cell, 9.53 Å³ per atom, 6.08 g/cm³", "Neighbours: Ge has 6 O (4 at 1.89 and 2 at 1.92 Å) [GeO₆ octahedron, angles 80 to 100°]. O has 3 Ge (2 at 1.89 and 1 at 1.92 Å). The shortest Ge–Ge distance is 2.90 Å.", "Formation energy: −1.795 eV per atom, from Ge (space group Fd-3m) and O₂ molecules.", "Magnetism: no moments survive from a start with parallel spins.", "Band gap (optB86b-vdW): 1.49 eV, direct, at Γ."]}, "run_times": {"this_calculation": ["VASP, optB86b-vdW single point, 2 runs (6 atoms): 14 s (320 k-points) and 20 s (72 k-points, spin-polarised, light settings) on 16 vCPUs (AMD EPYC).", "The learned potential PET-OMat, finite-difference Hessian to precondition DFT's relaxation (6 atoms): 11 s on 4 vCPUs (AMD EPYC).", "VASP, optB86b-vdW relaxation (6 atoms, 72 k-points, 3 steps): 40 s on 16 vCPUs (AMD EPYC).", "VASP, optB86b-vdW single point with band energies (6 atoms, 144 k-points, bands at 121 k-points): 29 s on 16 vCPUs (AMD EPYC).", "Together these used 28 vCPU-minutes."]}}